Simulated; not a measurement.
{"formula": "Rb2NiMnS4", "space_group": "Fddd", "property": "magnetic ground state among collinear orders", "method": {"name": "r²SCAN+rVV10", "program": "dft", "known_error": "On metals of V to Ni other than oxides and halides in our tests, it told rightly whether a magnet has a net moment or is an antiferromagnet in 82 of 96, made strong magnets' net moments 14% too large on average, and gave moments to 13 of 22 that have no magnetic order. Its competing phases and elements may have used any of our builds. Put on one zero, their energies agreed within 0.13 meV per atom in nine of ten, but about one magnetic run in fifty ended in another state."}, "notes": ["The moments are spins alone, and a site's is that within a sphere whose radius is about 0.4 of its atom's shortest bond.", "Plain r²SCAN's moments in the antiferromagnetic metals that we tested were about right where the measured ones are large, but 1 to 2 μB too high where those are about 2 μB or less. Plain r²SCAN also gives moments, small or large, to many metals that have no magnetic order.", "Without a U, r²SCAN+rVV10 can turn an insulating sulfide or selenide with moments into a metal, as r²SCAN did GaV₄S₈ in our tests, though most such metals had no gap in HSE06 either."], "caution": "Some of these results are doubtful; see the notes after them.", "values": {"magnetic_order": "antiferromagnetic", "kind_of_order_is_decided_in_this_method": true, "net_moment_μB_per_formula_unit": 0.0, "site_moments_μB": {"Ni": [1.11, -1.11], "Mn": [2.73, -2.73], "S": [0.13, -0.13]}, "list_of_orders": [{"order": "the ground state's order (spins opposed in all of the Mn–Ni pairs at 2.71 Å, all at 6.49 Å, all of the Ni–Ni pairs at 6.78 Å and none of the Mn–Ni pairs at 6.78 Å)", "energy_meV_per_magnetic_atom": -5.5}, {"order": "spins opposed in all of the Mn–Ni pairs at 2.71 Å, all at 6.49 Å, half of the Ni–Ni pairs at 6.78 Å and half of the Mn–Ni pairs at 6.78 Å", "energy_meV_per_magnetic_atom": -2.9}, {"order": "Mn opposed to Ni (spins opposed in all of the Mn–Ni pairs at 2.71 Å, all at 6.49 Å, none of the Ni–Ni pairs at 6.78 Å and all of the Mn–Ni pairs at 6.78 Å)", "energy_meV_per_magnetic_atom": 0}]}, "structure": {"origin_choice": 2, "cell": {"a": 5.416, "b": 12.986, "c": 23.162}, "sites": [["Rb", "16g", 0.125, 0.125, 0.3027], ["Ni", "8a", 0.125, 0.125, 0.125], ["Mn", "8b", 0.125, 0.125, 0.625], ["S", "32h", 0.1223, 0.281, 0.8224]], "relaxed_in": "r²SCAN+rVV10", "starting_structure": "a calculated one from the Alexandria database"}, "ground_state": {"method": "r²SCAN+rVV10", "program": "dft", "energy_above_hull_meV_per_atom": 54}, "notes_on_the_results": {"notes": ["By their coarse meshes of k-points, the list's energies can be several meV off.", "Spins are opposed in all of the Mn–Ni pairs at 2.71 Å. The spins form (111) layers 1.2 Å apart, two up and two down.", "This is the lowest state found from 15 collinear starts. The list's distances and energies, per Ni or Mn atom, are from rougher runs with fewer k-points, on the structure relaxed from parallel spins. With the full k-points, and relaxed only where that promised a gain, this state lies 5.5 meV per Ni or Mn atom below the state that parallel spins led to. Relaxing this order promised next to no gain, so its structure is the one to which the parallel start relaxed. Some spins of a parallel start turned over by themselves, so there is no relaxed parallel state to compare with. The list leaves out further states, from +1.8 up."]}}